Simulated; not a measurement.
{"formula": "Y3Mg4Pt4", "space_group": "Immm", "property": "electric field gradients and quadrupole couplings", "method": {"name": "r²SCAN", "program": "our DFT code", "known_error": "These runs use's own PAW data, which differ from the ground state's."}, "notes": ["The gradients are for atoms at rest. Vzz is the tensor's principal value of largest size. A coupling is the size of eQVzz/h, for the isotope's tabulated quadrupole moment Q (Stone, IAEA, INDC(NDS)-0833, 2021). A site's number counts its element's sites in the structure's order.", "Spin–orbit coupling is left out, which can move the gradients at and beside Pt. In our tests it moved some heavy elements' by next to nothing, and Bi's in Bi₂Se₃ by over half."], "caution": "Some of these results are doubtful; see the notes after them.", "values": {"sites": {"Y1": {"Vzz_1e21_V_per_m2": 5.07, "asymmetry": 0.74}, "Y2": {"Vzz_1e21_V_per_m2": -6.64, "asymmetry": 0.97}, "Mg": {"Vzz_1e21_V_per_m2": -0.96, "asymmetry": 0.29, "isotope": "25Mg", "quadrupole_coupling_size_MHz": 4.62, "highest_NQR_line_MHz": 1.36}, "Pt1": {"Vzz_1e21_V_per_m2": 15.8, "asymmetry": 0.26, "Vzz_axis": "along a"}, "Pt2": {"Vzz_1e21_V_per_m2": 8.85, "asymmetry": 0.48, "Vzz_axis": "along a"}}}, "structure": {"cell": {"a": 3.878, "b": 7.956, "c": 14.805}, "sites": [["Y", "2a", 0, 0, 0], ["Y", "4j", 0.5, 0, 0.3871], ["Mg", "8l", 0, 0.3082, 0.327], ["Pt", "4h", 0, 0.201, 0.5], ["Pt", "4i", 0, 0, 0.2377]], "relaxed_in": "r²SCAN", "starting_structure": "a calculated one from the Alexandria database"}, "ground_state": {"method": "r²SCAN", "program": "our DFT code", "energy_above_hull_meV_per_atom": 39, "magnetic_order": "none"}, "repeats": [{"of": "a calculation of field gradients", "report": ["Electric field gradients at Pt, by VASP in r²SCAN, for the crystal at rest. Vzz is the tensor's principal value of largest size, in 10²¹ V/m², and η its asymmetry. Every atom is held where it was in our DFT code's calculation of the field gradients.", "Pt1: Vzz = +17.9 along a and η = 0.25.", "Pt2: Vzz = +9.19 along a and η = 0.54.", "Of these sites Pt1 counts, since its gradient is the largest.", "Vzz at other sites: Y1 +4.80, Y2 −6.32 (with η = 0.99, so of unsure sign), Mg −1.01.", "Spin–orbit coupling is left out, which can move the gradients at and beside Pt.", "The number of sites follows from the structure, which the repeat holds, so it isn't checked.", "In our repeats of about 150 crystals, VASP's gradients of over 10²¹ V/m² at Os to Hg differed in size from those of our DFT code by a median 19%, and were the larger four times in five."]}], "notes_on_the_results": {"notes": ["By Löwdin's projections in our DFT code, Pt1's d orbitals hold 9.19 electrons, and dxy + dx²−y² − (dxz + dyz)/2 − dz² is +0.02, with z along the axis of Vzz; Pt2's d orbitals hold 9.40 electrons, and dxy + dx²−y² − (dxz + dyz)/2 − dz² is 0.00, with z along the axis of Vzz. These counts move charge from anions to cations, so they compare only between sites with like neighbours, and to about 0.03 electron. A positive imbalance makes Vzz more positive, but uneven p orbitals, which aren't counted, often outweigh it.", "The gradient at Pt1 and Pt2 is what is left of large parts that cancel.", "At Y1, Y2 and Mg, a coarser mesh of k-points may change the gradient by up to a quarter, or by 0.04 × 10²¹ V/m² where it is small.", "We haven't compared a gradient at Pt1 and Pt2 with measurement, so the known error doesn't cover it.", "Where the asymmetry is near 1, Vzz's sign and axis say little."]}, "run_times": {"this_property": ["Our DFT code, r²SCAN single point with electric field gradients (11 atoms, 1,024 k-points): 75 s on 4 vCPUs (Intel Xeon).", "Our DFT code, r²SCAN single point with electric field gradients on a coarser k-mesh as a check (11 atoms, 400 k-points): 26 s on 4 vCPUs (Intel Xeon).", "Our DFT code, r²SCAN single point (11 atoms, 400 k-points): 37 s on 4 vCPUs (AMD EPYC).", "Together these used 9.2 vCPU-minutes."]}}